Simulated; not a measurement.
{"formula": "ScCl5", "space_group": "P2/m", "property": "orbital make-up of the electronic states", "method": {"name": "r²SCAN+rVV10, with Löwdin's projections of the states", "program": "our DFT code", "known_error": "In our tests on 61 crystals, our DFT code and VASP agreed within 0.05 eV on a centre and 1 point on a share nine times in ten, but another choice of orbitals often changes a share by 10 to 60% of itself, and typically moves a centre by 0.1 eV, or by 0.3 for an early metal's d and 0.7 for a metal's p."}, "notes": ["Our DFT code projects the states on free atoms' orbitals, made orthogonal by Löwdin's method, and our own script averages over energy, so counts and shares are approximate.", "A shell's centre is the mean energy of the middle 80% of its filled states, over all its element's atoms, and its marks are the means around their 10% and 90% points. Its count includes its share of the bonds, so a formally empty shell has one too.", "Energies are from the valence-band top, and states are counted down to −17 eV. A shell may have gaps between its marks, so its centre is a mean and needn't be a level. Weight in a distant band can pull a mark far out, and the centre too.", "The shares of the highest filled and the lowest empty state are means over any states that are degenerate with them. Those within 0.3 eV can differ, since a flatter band nearby can outweigh that state.", "The rest of the states lies in shells that aren't named, such as most elements' outer s, or in no orbital, as between the atoms. Most metals' empty p shells aren't projected on, so their neighbours' counts and shares take in part of that weight.", "The d shell of Sc is wide enough to take in part of the neighbours' states, so its weight in the filled states can be too high.", "The remaining notes are on the crystal's structure and ground state.", "The gap of a halide in r²SCAN+rVV10 is typically 25 to 35% too narrow, by our tests."], "values": {"filled_shells": {"Sc 3d": {"electrons_per_atom": 1.5, "centre_eV": null, "lower_mark_eV": null, "upper_mark_eV": -2.0}, "Cl 3p": {"electrons_per_atom": 5.2, "centre_eV": -2.35, "lower_mark_eV": -4.3, "upper_mark_eV": -0.3}}, "shares_within_0.3_eV_of_the_valence_band_top_percent": {"Cl 3p": 99, "the rest": 1}, "shares_within_0.3_eV_of_the_conduction_band_bottom_percent": {"Sc 3d": 88, "Cl 3p": 8, "the rest": 4}, "shares_of_the_highest_filled_state_percent": {"Cl 3p": 100}, "shares_of_the_lowest_empty_state_percent": {"Sc 3d": 98, "the rest": 2}}, "structure": {"cell": {"a": 3.658, "b": 4.992, "c": 9.031, "beta": 93.1}, "sites": [["Sc", "1a", 0, 0, 0], ["Cl", "1b", 0, 0.5, 0], ["Cl", "2m", 0.4756, 0, 0.8131], ["Cl", "2n", 0.0828, 0.5, 0.3967]], "relaxed_in": "r²SCAN+rVV10", "starting_structure": "a calculated one from the Alexandria database"}, "ground_state": {"method": "r²SCAN+rVV10", "program": "our DFT code", "energy_above_hull_meV_per_atom": 65, "magnetic_order": "none"}, "notes_on_the_results": {"notes": ["Part of Sc 3d lies far down, among the s bands, which pull its lower mark down to −11.8 eV, and can pull its centre too, which comes out at −3.57 eV, so neither is given as a value.", "The remaining notes are on the crystal's structure and ground state.", "The crystal's relaxation began in space group Pm with 6 atoms in the primitive cell, and ended within 0.03 Å of the higher symmetry of space group P2/m."]}, "run_times": {"this_property": ["Our DFT code, r²SCAN+rVV10 single point with density of states (6 atoms, 105 k-points, 990-point k-mesh for the density of states): 26 s on 16 vCPUs (Intel Xeon)."]}}